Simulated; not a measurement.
{"formula": "Tl2CeScSe4", "space_group": "P2/m", "property": "magnetic ground state among collinear orders", "method": {"name": "r²SCAN+rVV10", "program": "dft", "known_error": "On compounds of Ce, Yb and the actinides in our tests, it told rightly whether a magnet has a net moment or is an antiferromagnet in 29 of 41, and gave moments to 30 of 43 that have no magnetic order. Its competing phases and elements may have used any of our builds. Put on one zero, their energies agreed within 0.13 meV per atom in nine of ten, but about one magnetic run in fifty ended in another state."}, "notes": ["The moments are spins alone, and a site's is that within a sphere whose radius is about 0.4 of its atom's shortest bond.", "r²SCAN leaves the 4f electron of trivalent Ce at the Fermi level, which can make an insulator a metal. A partly filled 4f shell has several states in r²SCAN, and a calculation can end in one that is up to 0.1 eV per atom above the lowest.", "The ground state leaves out spin–orbit coupling, which may narrow or close its gap.", "Beside the open 4f shell of trivalent Ce, Eu or Yb, the gap in r²SCAN+rVV10 usually opens at the 4f levels, and was 4 to 8 times too narrow in our tests on five oxides.", "The moment on Ce is the spin alone, without the orbital moment, which opposes the spin and is usually larger."], "caution": "Some of these results are doubtful; see the notes after them.", "values": {"magnetic_order": "ferromagnetic", "kind_of_order_is_decided_in_this_method": false, "net_moment_μB_per_formula_unit": 1.0, "magnetisation_T": 0.051, "site_moments_μB": {"Ce": 1.0}, "list_of_orders": [{"order": "spins opposed in all of the Ce–Ce pairs at 4.13 Å, none at 7.18 Å and all at 8.00 Å", "energy_meV_per_magnetic_atom": -175}, {"order": "spins opposed in none of the Ce–Ce pairs at 4.13 Å, all at 7.18 Å and all at 8.00 Å", "energy_meV_per_magnetic_atom": -174}, {"order": "spins opposed in none of the Ce–Ce pairs at 4.13 Å, none at 7.18 Å and all at 8.00 Å", "energy_meV_per_magnetic_atom": -0.1}, {"order": "parallel spins", "energy_meV_per_magnetic_atom": 0}]}, "structure": {"cell": {"a": 7.178, "b": 4.129, "c": 8, "beta": 107.09}, "sites": [["Tl", "1a", 0, 0, 0], ["Tl", "1e", 0.5, 0.5, 0], ["Ce", "1f", 0, 0.5, 0.5], ["Sc", "1g", 0.5, 0, 0.5], ["Se", "2m", 0.2568, 0, 0.7083], ["Se", "2n", 0.2855, 0.5, 0.3005]], "relaxed_in": "r²SCAN+rVV10", "starting_structure": "a calculated one from the Alexandria database"}, "ground_state": {"method": "r²SCAN+rVV10", "program": "dft", "energy_above_hull_meV_per_atom": 27}, "notes_on_the_results": {"notes": ["By their coarse meshes of k-points, the list's energies can be several meV off.", "The magnetic order is undecided, since the lowest states are too close to rank with confidence. One of them has opposed spins and no net moment, and the values are for another.", "No state is clearly lower than this one, of those found from nine collinear starts. The list's distances and energies, per Ce, are from rougher runs with fewer k-points, on the structure relaxed from parallel spins. With the two compared states relaxed and with the full k-points, the best other state lies 0.2 meV per Ce lower. That is so slight that parallel spins are shown by convention. The list leaves out further states, from +68 up.", "The rougher runs and the final ones disagree by far more than their k-points explain, so they probably reached different fillings of the orbitals. So the differences from parallel spins in the list aren't couplings of the spins, and the order is in doubt.", "Its bands and formation energy have no values with spin–orbit coupling, since the further runs for that didn't find the crystal's gap again, even without the coupling.", "The sizes of their spin moments in μB with the coupling, and in brackets without it, are: Ce 0.96 (0.98), net 0.99 (1.00) per formula unit."]}}